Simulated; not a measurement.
{"formula": "Gd(IO3)3", "space_group": "P2_1/c", "property": "band gap and magnetic moments under pressure", "method": {"name": "r²SCAN, from cells of slightly less and more volume with the shape and atoms relaxed, at 0 K", "program": "dft", "known_error": "In our tests of r²SCAN on nine mostly stiff crystals without moments, the gap's dE/d ln V was on average 1.0 eV from the measured one and its dE/dP 7 meV per GPa, though a soft crystal's error per GPa can be many times that, and those tests say nothing of a magnet's slopes."}, "notes": ["The slopes leave out spin–orbit coupling, which can change them.", "The remaining notes are on the crystal's structure and ground state.", "The gap in r²SCAN is typically 20 to 30% too narrow, by our tests.", "r²SCAN can choose the wrong magnetic order, or give one to a crystal that really has none."], "caution": "Some of these results are doubtful; see the notes after them.", "values": {"gap_slope_with_pressure_meV_per_GPa": -33.2, "gap_slope_with_log_volume_eV": 1.1, "least_direct_gap_slope_with_log_volume_eV": 0.59, "log_moment_slope_with_log_volume": 0.0, "hydrostatic_bulk_modulus_GPa": 33.2}, "structure": {"cell": {"a": 7.159, "b": 8.58, "c": 13.452, "beta": 99.55}, "sites": [["Gd", "4e", 0.1724, 0.2432, 0.1447], ["I", "4e", 0.167, 0.7058, 0.1114], ["I", "4e", 0.2684, 0.0225, 0.89], ["I", "4e", 0.3293, 0.5437, 0.8573], ["O", "4e", 0.0218, 0.5251, 0.3879], ["O", "4e", 0.0298, 0.1684, 0.4884], ["O", "4e", 0.1495, 0.6932, 0.8243], ["O", "4e", 0.1548, 0.5269, 0.182], ["O", "4e", 0.2291, 0.2093, 0.825], ["O", "4e", 0.3215, 0.08, 0.0204], ["O", "4e", 0.3387, 0.0297, 0.2318], ["O", "4e", 0.3637, 0.6641, 0.047], ["O", "4e", 0.4711, 0.1717, 0.6363]], "relaxed_in": "r²SCAN", "starting_structure": "a measured one from the Crystallography Open Database"}, "ground_state": {"method": "r²SCAN", "program": "dft", "energy_above_hull_meV_per_atom": 5, "band_gap_eV": 3.97, "band_gap_with_spin_orbit_eV": 3.91, "magnetic_order": "ferromagnetic", "kind_of_order_is_decided_in_this_method": false}, "notes_on_the_results": {"notes": ["With 2% less and more volume (steps of 0.02 in ln V), and the shape and atoms relaxed, in the same magnetic order, the pressure changes by +0.69 and −0.64 GPa, which is a bulk modulus of 33.2 GPa. Each 1% of volume changes a by 0.18%, b by 0.50% and c by 0.26%, and the angles too.", "The r²SCAN gap changes by −22 meV when squeezed and by +22 meV when stretched, so dE/d ln V is 1.10 eV and dE/dP is −33.2 meV per GPa.", "The least direct gap changes by −13 meV when squeezed and by +11 meV when stretched, so its dE/d ln V is 0.59 eV and its dE/dP is −17.6 meV per GPa.", "The integral of the spin density's size, which is 0.54 μB per atom, changes by 0.00% when squeezed and by 0.00% when stretched, so d ln m/d ln V is 0.00. The net moment doesn't change.", "A slope of under 1 eV in the volume is within the method's error, so even its sign is unsure.", "The remaining notes are on the crystal's structure and ground state.", "The crystal lies 5 meV per atom above another structure of this formula, one from the Materials Project in space group P2_1/c too but with its atoms arranged differently.", "The magnetic order is undecided, since the lowest states are too close to rank with confidence."]}, "run_times": {"this_property": ["r²SCAN relaxation in a fixed cell, 9 runs (52 atoms, 60 k-points, spin-polarised): from 2.6 min (3 steps) to 6.5 min (6 steps) on 16 vCPUs (Intel Xeon), summing to 40 min.", "r²SCAN single point with band energies, 3 runs (52 atoms, 60 k-points, spin-polarised): from 83 s (bands at 28 k-points) to 87 s (bands at 29 k-points) on 16 vCPUs (Intel Xeon), summing to 4.3 min.", "Together these used 12 vCPU-hours."]}}